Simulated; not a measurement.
{"formula": "UCu4Au", "space_group": "F-43m", "property": "electric field gradients and quadrupole couplings", "method": {"name": "r²SCAN", "program": "dft", "known_error": "In our tests on 74 crystals, none a known magnet or with a U, 83 quadrupole couplings lay typically 10% from the measured ones, but small ones can be far off, and in four salts with nearly degenerate d orbitals Fe's Mössbauer splittings were mostly 1.6 to 3 times too large."}, "notes": ["The gradients are for atoms at rest. Vzz is the tensor's principal value of largest size. A coupling is the size of eQVzz/h, for the isotope's tabulated quadrupole moment Q (Stone, IAEA, INDC(NDS)-0833, 2021).", "Spin–orbit coupling is left out, which can move the gradients at and beside U and Au. In our tests it moved some heavy elements' by next to nothing, and Bi's in Bi₂Se₃ by over half.", "The gradients are those of the magnetic state, whose order, uneven filling of the orbitals or slight distortion can give a site a gradient or an asymmetry that the structure's symmetry forbids. Where it makes a site's atoms differ, the largest is given. An NQR line leaves out the hyperfine field of that order, which would split it.", "The remaining notes are on the crystal's structure and ground state.", "A partly filled 5f shell has several states in r²SCAN, and a calculation can end in one that is up to 0.1 eV per atom above the lowest, with another gap and another ranking of the magnetic orders. In our tests, r²SCAN's volumes for metals with moments on uranium ran from 4% too small to 7% too large.", "DFT can miss strong correlation in the 5f bands of uranium, so the real states at the Fermi level may be quite different.", "r²SCAN can give a metal moments that are too large, or that the real one lacks, and can choose the wrong order."], "caution": "The crystal's structure or ground state is in some doubt; see the notes after the results.", "structure": {"cell": {"a": 7.128}, "sites": [["U", "4a", 0, 0, 0], ["Cu", "16e", 0.6237, 0.6237, 0.6237], ["Au", "4c", 0.25, 0.25, 0.25]], "relaxed_in": "r²SCAN", "starting_structure": "a calculated one from the Materials Project"}, "values": {"sites": {"U": {"Vzz_1e21_V_per_m2": null}, "Cu": {"Vzz_1e21_V_per_m2": -4.18, "asymmetry": 0.07, "Vzz_axis": "along ⟨111⟩", "isotope": "63Cu", "quadrupole_coupling_size_MHz": 22.3, "highest_NQR_line_MHz": 11.1}, "Au": {"Vzz_1e21_V_per_m2": null}}}, "ground_state": {"method": "r²SCAN", "program": "dft", "energy_above_hull_meV_per_atom": 0, "magnetic_order": "antiferromagnetic"}, "notes_on_the_results": {"notes": ["In 10²¹ V/m², Vzz comes out as +3.95 (asymmetry 0.00) at U. That isn't given as a value, since the f shell may be partly filled, and this calculation can't be relied on for which of its orbitals are filled.", "In 10²¹ V/m², Vzz comes out as −2.29 (asymmetry 0.00) at Au. That isn't given as a value, since this run lacks the harder PAW data that we use for that element.", "Among the atoms of Cu, Vzz lies along 4 different directions.", "By Löwdin's projections, Cu's d orbitals hold 9.72 electrons, and dxy + dx²−y² − (dxz + dyz)/2 − dz² is −0.02, with z along the axis of Vzz. These counts move charge from anions to cations, so they compare only between sites with like neighbours, and to about 0.03 electron. A positive imbalance makes Vzz more positive, but uneven p orbitals, which aren't counted, often outweigh it.", "The remaining notes are on the crystal's structure and ground state.", "The ground state's moments on uranium are the spins alone, without the orbital moments that spin–orbit coupling brings. The real moments on uranium, and their order, may be quite different, and in many such metals they vanish.", "In its magnetic order, a distortion strains the crystal by up to 0.7% and shifts atoms by up to 0.02 Å, which is averaged out in the structure that is given."]}, "run_times": {"this_property": ["r²SCAN single point with electric field gradients, 2 runs (12 atoms, spin-polarised): 39 s (500 k-points) and 66 s (1,323 k-points) on 16 vCPUs (AMD EPYC).", "r²SCAN single point (12 atoms, 500 k-points, spin-polarised): 45 s on 16 vCPUs (AMD EPYC).", "Together these used 40 vCPU-minutes."]}}